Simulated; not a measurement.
{"formula": "Bi2MnTe4", "space_group": "R-3m", "property": "relaxed structure and ground state", "method": {"name": "optB86b-vdW", "program": "VASP 6.6.1", "in_general": "The crystal is relaxed with density functional theory in VASP, a plane-wave PAW code, using optB86b-vdW, a nonlocal van der Waals functional, with spin. DFT starts from a learned potential's guess (PET-MAD or PET-OMat) where that lies near the starting structure, and from the starting structure too where the guess goes far. A few collinear magnetic orders are tried wherever a moment survives, and the relaxation keeps the starting symmetry unless such an order lowers it. All this is at 0 K, for perfectly ordered crystals, without zero-point energy, spin–orbit coupling or a Hubbard U. VASP gives the energies, forces and stresses, and our own optimiser moves the atoms and the cell, with the stress corrected for the finite cutoff.", "caveats": ["Spin–orbit coupling, which is left out, may narrow or close this gap. In our tests on 266 insulators with bismuth, pooled over methods from PBE and r²SCAN to hybrids and G₀W₀, it took 0.45 eV off the gap in the median, and up to 1.7.", "This functional's exchange is a GGA's, which makes a magnetic insulator's gap far too narrow, or closes it. In our test rev-vdW-DF2 gave NiCl₂ 1.0 eV, where HSE06 gave 4.2."]}, "notes": ["This functional's exchange is a GGA's, which makes a magnetic insulator's gap far too narrow, or closes it. In our test rev-vdW-DF2 gave NiCl₂ 1.0 eV, where HSE06 gave 4.2."], "caution": "Some of these results are doubtful; see the notes after them.", "structure": {"cell": {"a": 4.314, "c": 41.006}, "sites": [["Bi", "6c", 0, 0, 0.4224], ["Mn", "3a", 0, 0, 0], ["Te", "6c", 0, 0, 0.1321], ["Te", "6c", 0, 0, 0.2968]], "relaxed_in": "optB86b-vdW", "starting_structure": "a measured one from the Crystallography Open Database", "before_relaxation": {"space_group": "R-3m", "cell": {"a": 4.334, "c": 40.91}, "sites": [["Bi", "6c", 0, 0, 0.4249], ["Mn", "3a", 0, 0, 0], ["Te", "6c", 0, 0, 0.1333], ["Te", "6c", 0, 0, 0.2944]]}}, "values": {"volume_Å3_per_atom": 31.47, "density_g_per_cm3": 7.41, "formation_energy_eV_per_atom": -0.17, "band_gap_eV": 0.43, "least_direct_gap_eV": 0.56, "magnetic_order": "antiferromagnetic", "net_spin_moment_μB_per_formula_unit": 0.0, "largest_atomic_spin_moment_μB": 4.22}, "measured": ["Measured at an unlisted temperature: a = 4.334 Å and c = 40.910 Å (Lee et al., CrystEngComm, 2013; COD 7210230). The relaxed volume is 0.7% smaller. In the measured cell, the relaxed fractional coordinates put every atom within 0.11 Å of its measured place."], "notes_on_the_results": {"notes": ["Relaxed Bi₂MnTe₄: space group R-3m, 7 atoms in the primitive cell, 31.47 Å³ per atom, 7.41 g/cm³", "Neighbours: Bi has 6 Te (3 at 3.05 and 3 at 3.29 Å) [BiTe₆ octahedron, angles 82 to 94°]. Mn has 6 Te at 2.91 Å [MnTe₆ octahedron, angles 84 to 96°]. Te1 has 3 Bi at 3.05 Å. Te2 has 3 Mn at 2.91 Å and 3 Bi at 3.29 Å.", "The strongest bonds, judged by their lengths, form layers, and the shortest contact between those is Te–Te at 3.77 Å.", "DFT ends in this structure both from the starting structure and from a learned potential's guess.", "Formation energy: −0.170 eV per atom, from rhombohedral Bi (space group R-3m), antiferromagnetic γ-Mn (space group I4/mmm, not its usual form) and trigonal Te (space group P3_121).", "Magnetism: antiferromagnetic, with no net moment. Spins are opposed in 2/3 of the Mn–Mn pairs at 4.31 Å. The spins form alternating (101) layers, 3.7 Å apart. The moments within atomic spheres, whose radii are about 0.4 of each atom's shortest bond and so grow with it, are Mn ±4.22 μB.", "This is the lowest state found from five collinear starts. On the structure relaxed from parallel spins, rougher runs with fewer k-points give the states these energies in meV per Mn, by the share of Mn–Mn pairs that are opposed: 2/3 at 4.32 Å, 1/3 at 7.47 Å and 2/3 at 13.95 Å, −18.4; this order (2/3 at 4.32 Å, 2/3 at 7.47 Å and 1/3 at 13.95 Å), −18.3; 2/3 at 4.32 Å, 2/3 at 7.47 Å and 2/3 at 13.95 Å, −17.2; none at 4.32 Å, none at 7.47 Å and all at 13.95 Å, −6.9; parallel, 0. With each relaxed and with the full k-points, this state lies 19.9 meV per Mn below parallel spins. The order that is lowest in the list has no final run to set against this one, so the pattern of the opposed spins is in doubt.", "By our own fit to the orders' energies, the Mn–Mn pairs at 4.32 Å favour opposed spins, yet this order has 1/3 of them parallel. So a non-collinear order, which this search leaves out, is likely to be lower.", "This order strains the crystal by up to 0.2% and shifts atoms by up to 0.01 Å, which is averaged out in the structure above. Before that averaging, Mn has 6 Te (4 at 2.90 and 2 at 2.92 Å).", "Band gap (optB86b-vdW): 0.43 eV, indirect. The least direct gap is 0.56 eV. That is in the zone of the magnetic cell, which is twice as large as the crystal's primitive cell and folds its bands. Spin–orbit coupling, which is left out, may narrow or close this gap. In our tests on 266 insulators with bismuth, pooled over methods from PBE and r²SCAN to hybrids and G₀W₀, it took 0.45 eV off the gap in the median, and up to 1.7."], "on_the_method": {"caveats": ["The order that is lowest in the list has no final run to set against this one, so the pattern of the opposed spins is in doubt."]}}, "run_times": {"this_calculation": ["VASP, optB86b-vdW single point, 23 runs: from 28 s (7 atoms, 25 k-points, spin-polarised, light settings) to 7.6 min (14 atoms, 64 k-points, spin-polarised, light settings) on 16 vCPUs, summing to 50 min.", "VASP, optB86b-vdW single point (28 atoms, 32 k-points, spin-polarised, light settings): 8.2 min on 32 vCPUs (Intel Xeon).", "The learned potential PET-OMat, finite-difference Hessian to precondition DFT's relaxation, 18 runs: from 11 s (7 atoms) to 13 s (14 atoms) on 4 vCPUs (AMD EPYC), summing to 3.7 min.", "VASP, optB86b-vdW relaxation, 18 runs: from 1.8 min (7 atoms, 49 k-points, 4 steps) to 38 min (14 atoms, 36 k-points, spin-polarised, 10 steps) on 16 vCPUs, summing to 3.7 h.", "VASP, optB86b-vdW single point with band energies (14 atoms, 64 k-points, bands at 201 k-points, spin-polarised): 25 min on 16 vCPUs (Intel Xeon).", "Together these used 84 vCPU-hours."]}}